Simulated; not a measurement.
{"formula": "Sc2O2Se", "space_group": "I4/mmm", "property": "relaxed structure and formation energy", "method": {"name": "r²SCAN", "program": "dft", "known_error": "On oxides and halides in our tests, it missed measured formation enthalpies by 0.07 eV per atom and volumes by 1% on average. Its competing phases and elements may have used any of our builds. Put on one zero, their energies agreed within 0.13 meV per atom in nine of ten, but about one magnetic run in fifty ended in another state."}, "notes": ["A learned potential took the relaxation's first steps, and DFT finished it. No distortion of lower symmetry was looked for, except any that an order of spins or orbitals brings, so the crystal may be unstable against one.", "The hull is built from a list of measured and predicted phases of these elements, in the same method. Most of those were relaxed by a learned potential and then loosely by DFT, which in a few left the potential's cell as it was.", "In our tests the cohesive energies of 22 transition metals missed by 0.4 eV per atom on average, and a compound carries its elements' errors in proportion.", "The formation energy is relative to hcp Sc (ferromagnetic in r²SCAN, unlike the real metal; the moments lower that metal by about 40 meV per Sc atom), O₂ molecules and trigonal Se.", "The gap in r²SCAN is typically 20 to 30% too narrow, by our tests."], "structure": {"cell": {"a": 3.609, "c": 11.331}, "sites": [["Sc", "4e", 0, 0, 0.3394], ["O", "4d", 0, 0.5, 0.25], ["Se", "2a", 0, 0, 0]], "relaxed_in": "r²SCAN", "before_relaxation": {"source": "a calculated one from the Alexandria database", "space_group": "I4/mmm", "cell": {"a": 3.633, "c": 11.411}, "sites": [["Sc", "4e", 0, 0, 0.3396], ["O", "4d", 0, 0.5, 0.25], ["Se", "2a", 0, 0, 0]]}}, "values": {"formation_energy_eV_per_atom": -3.161, "energy_above_hull_meV_per_atom": 67, "cohesive_energy_eV_per_atom": 6.41, "band_gap_eV": 1.54, "gap_is_direct": false, "least_direct_gap_eV": 2.5, "density_g_per_cm3": 4.52, "volume_Å3_per_atom": 14.76, "magnetic_order": "none", "dimensions_of_bonding": 3, "is_polar": false, "nearest_neighbours_Å": {"Sc–O": 2.07, "Sc–Se": 3.13}, "neighbours": {"Sc": "4 O at 2.07 Å, 4 Se at 3.13 Å and 9 Sc (4 at 3.26, 4 at 3.61 and 1 at 3.64 Å) [ScO₄Se₄ square antiprism]", "O": "4 Sc at 2.07 Å", "Se": "8 Sc at 3.13 Å"}, "lowest_mixture_of_other_formulas": [{"formula": "Sc2O3", "space_group": "Ia-3", "share_of_atoms": 0.667, "formation_energy_eV_per_atom": -3.857, "structure_is_from": "the Materials Project"}, {"formula": "Sc2Se3", "space_group": "Fddd", "share_of_atoms": 0.333, "formation_energy_eV_per_atom": -1.97, "structure_is_from": "the Materials Project"}], "energy_above_that_mixture_meV_per_atom": 67}, "notes_on_the_results": {"notes": ["Through its 4 O and 4 Se, Sc shares faces with 5 Sc, edges with 8 Sc, and corners with 8 Sc.", "Another structure of this formula, one built by analogy with a form of Sc₂O₂S, in space group P6_3/mmc, lies 67 meV per atom below the crystal. That structure has a formation energy of −3.228 eV per atom and 14.3 Å³ per atom, and is listed with 10 atoms in its primitive cell. On its own mesh of k-points, that structure's gap is 1.6 eV in r²SCAN.", "No moments survive from a start with parallel spins.", "The band gap is indirect, from a point near k = (0.43, 0, 0) to the zone-boundary point k = (0.5, 0.5, 0). The least direct gap lies at Γ. Here k is in the reciprocal axes of the conventional cell."]}, "run_times": {"relaxation_and_ground_state": ["The learned potential PET-MAD, first guess at the structure, which DFT may not use (5 atoms): 13 s on 4 vCPUs (AMD EPYC).", "r²SCAN single point, 2 runs (5 atoms): 7 s (512 k-points) and 8 s (147 k-points, spin-polarised) on 4 vCPUs (Intel Xeon).", "r²SCAN relaxation (5 atoms, 147 k-points, 5 steps): 8 s on 4 vCPUs (Intel Xeon).", "r²SCAN single point with band energies, 4 runs (5 atoms, 147 k-points): from 5 s (bands at 5 k-points) to 9 s (bands at 88 k-points) on 4 vCPUs (Intel Xeon), summing to 27 s.", "Together these used 4.2 vCPU-minutes."]}}